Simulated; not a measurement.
{"formula": "NiFe3Cr2(PO4)6", "space_group": "P1", "property": "relaxed structure and formation energy", "method": {"name": "r²SCAN+U (U = 2.4 eV on Ni, 2.5 eV on Fe and 1 eV on Cr)", "program": "dft", "known_error": "On oxides and halides with a U in our tests, it missed measured formation enthalpies by 0.03 eV per atom and volumes by 1% on average. Its competing phases and elements may have used any of our builds. Put on one zero, their energies agreed within 0.13 meV per atom in nine of ten, but about one magnetic run in fifty ended in another state."}, "notes": ["A learned potential took the relaxation's first steps, and DFT finished it. No distortion of lower symmetry was looked for, except any that an order of spins or orbitals brings, so the crystal may be unstable against one.", "The hull is built from a list of measured and predicted phases of these elements, in the same method. Most of those were relaxed by a learned potential and then loosely by DFT, which in a few left the potential's cell as it was.", "The energies of the metals with a U, and of O₂, F₂ and Cl₂, each have a shift that is fitted to measured formation enthalpies.", "A label such as Fe1 counts that element's sites, in the structure's order.", "The formation energy is relative to Ni's fitted energy, Fe's fitted energy, Cr's fitted energy, black P (measured enthalpies usually start from red P or else from white P, which lies higher) and O₂'s fitted energy.", "Its gap is called direct or indirect in the zone of the magnetic cell, which is twice as large as the crystal's primitive cell and folds its bands.", "In our tests on oxides, the gap in r²SCAN with a U missed measured ones by 0.5 eV on average, and was about as often too wide as too narrow.", "r²SCAN+U can choose the wrong magnetic order, or give one to a crystal that really has none.", "With a U, an order of the d orbitals can distort a crystal far more than it really does."], "caution": "Some of these results are doubtful; see the notes after them.", "values": {"formation_energy_eV_per_atom": -2.167, "energy_above_hull_meV_per_atom": 75, "band_gap_eV": 0.32, "gap_is_direct": true, "least_direct_gap_eV": 0.32, "density_g_per_cm3": 3.56, "volume_Å3_per_atom": 11.66, "magnetic_order": "antiferromagnetic", "kind_of_order_is_decided_in_this_method": false, "net_moment_μB_per_formula_unit": 0.0, "dimensions_of_bonding": 3, "is_polar": true, "nearest_neighbours_Å": {"P–O": 1.5, "Fe–O": 1.88, "Ni–O": 1.9, "Cr–O": 2.01}, "neighbours": {"Ni": "6 O at 1.90 to 2.08 Å [NiO₆ octahedron, angles 75 to 103°]", "Fe1, Fe2 and Fe3": "6 O at 1.88 to 2.13 Å [FeO₆ octahedron, uneven bonds, angles 73 to 106°]", "Cr1 and Cr2": "6 O at 2.01 to 2.06 Å [CrO₆ octahedron, angles 76 to 104°]", "P1, P2, P3, P4, P5 and P6": "4 O at 1.50 to 1.57 Å", "O1, O5, O8, O9, O12, O13, O16, O17 and O21": "1 P at 1.50 to 1.52 Å and 1 Fe at 1.88 to 1.92 Å (P–O–Fe 144 to 155°)", "O2, O6, O10, O11, O14, O15, O18, O19 and O22": "1 P at 1.55 to 1.57 Å, 1 Cr at 2.02 to 2.06 Å and 1 Fe at 2.07 to 2.13 Å", "O3, O7 and O23": "1 P at 1.55 to 1.56 Å, 1 Cr at 2.01 to 2.04 Å and 1 Ni at 2.06 to 2.08 Å", "O4, O20 and O24": "1 P at 1.50 to 1.53 Å and 1 Ni at 1.90 to 1.94 Å (P–O–Ni 144 to 154°)"}, "shortest_distances_of_other_pairs_Å": {"Ni–Cr": 2.86, "Fe–Cr": 2.93}, "lowest_mixture_of_other_formulas": [{"formula": "FePO4", "space_group": "P-1", "share_of_atoms": 0.5, "formation_energy_eV_per_atom": -2.197, "structure_is_from": "the Materials Project"}, {"formula": "CrPO4", "space_group": "Imma", "share_of_atoms": 0.333, "formation_energy_eV_per_atom": -2.47, "structure_is_from": "the Materials Project"}, {"formula": "Ni2P2O7", "space_group": "P2_1/c", "share_of_atoms": 0.153, "formation_energy_eV_per_atom": -2.1, "structure_is_from": "the Materials Project"}, {"formula": "O2", "share_of_atoms": 0.014}], "energy_above_that_mixture_meV_per_atom": 75}, "structure": {"cell": {"a": 8.266, "b": 8.271, "c": 8.296, "alpha": 62.26, "beta": 61.85, "gamma": 62.2}, "sites": [["Ni", "1a", 0, 0, 0], ["Fe", "1a", 0.2949, 0.2883, 0.2871], ["Fe", "1a", 0.4998, 0.4954, 0.496], ["Fe", "1a", 0.8005, 0.788, 0.7826], ["Cr", "1a", 0.1471, 0.1436, 0.1387], ["Cr", "1a", 0.6493, 0.6413, 0.6407], ["P", "1a", 0.1028, 0.6962, 0.3884], ["P", "1a", 0.1954, 0.5934, 0.892], ["P", "1a", 0.3973, 0.0902, 0.6903], ["P", "1a", 0.6001, 0.8932, 0.1903], ["P", "1a", 0.698, 0.3924, 0.0875], ["P", "1a", 0.8991, 0.1924, 0.5931], ["O", "1a", 0.0446, 0.6255, 0.8164], ["O", "1a", 0.0533, 0.2074, 0.3863], ["O", "1a", 0.0823, 0.9003, 0.2373], ["O", "1a", 0.1438, 0.7488, 0.9689], ["O", "1a", 0.159, 0.5366, 0.3124], ["O", "1a", 0.2145, 0.387, 0.0444], ["O", "1a", 0.2443, 0.0757, 0.895], ["O", "1a", 0.2543, 0.6616, 0.4642], ["O", "1a", 0.3247, 0.1313, 0.5343], ["O", "1a", 0.3952, 0.0419, 0.2044], ["O", "1a", 0.4011, 0.5822, 0.736], ["O", "1a", 0.4705, 0.2487, 0.645], ["O", "1a", 0.5502, 0.3067, 0.1277], ["O", "1a", 0.5542, 0.8877, 0.703], ["O", "1a", 0.5941, 0.7369, 0.3909], ["O", "1a", 0.6398, 0.4723, 0.2444], ["O", "1a", 0.6568, 0.8174, 0.0318], ["O", "1a", 0.7084, 0.5476, 0.8857], ["O", "1a", 0.7425, 0.3971, 0.5751], ["O", "1a", 0.7505, 0.9744, 0.1571], ["O", "1a", 0.825, 0.0366, 0.6325], ["O", "1a", 0.8982, 0.7018, 0.5429], ["O", "1a", 0.9033, 0.2439, 0.0759], ["O", "1a", 0.9681, 0.1543, 0.7486]], "relaxed_in": "r²SCAN+U (U = 2.4 eV on Ni, 2.5 eV on Fe and 1 eV on Cr)", "before_relaxation": {"source": "a calculated one from the Materials Project", "space_group": "R3", "cell": {"a": 8.628, "c": 20.283}, "sites": [["Ni", "3a", 0, 0, 0], ["Fe", "3a", 0, 0, 0.2098], ["Fe", "3a", 0, 0, 0.5035], ["Fe", "3a", 0, 0, 0.7108], ["Cr", "3a", 0, 0, 0.3571], ["Cr", "3a", 0, 0, 0.8575], ["P", "9b", 0.0006, 0.7005, 0.6069], ["P", "9b", 0.0349, 0.3681, 0.7726], ["O", "9b", 0.0077, 0.1757, 0.7854], ["O", "9b", 0.0093, 0.8335, 0.2855], ["O", "9b", 0.0132, 0.206, 0.168], ["O", "9b", 0.014, 0.8071, 0.6687], ["O", "9b", 0.1345, 0.4574, 0.7102], ["O", "9b", 0.1419, 0.6821, 0.2121], ["O", "9b", 0.1644, 0.6749, 0.5941], ["O", "9b", 0.1655, 0.4927, 0.0957]]}}, "notes_on_the_results": {"notes": ["The crystal's relaxation began in space group R3 with 36 atoms in the primitive cell, and didn't keep that symmetry.", "Through its 6 O, Ni shares a face with 1 Cr, and corners with 6 P. Through its 6 O, each Fe shares a face with 1 Cr, and corners with 6 P. Through its 6 O, Cr1 shares faces with 1 Ni and 1 Fe, and corners with 6 P. Through its 6 O, Cr2 shares faces with 2 Fe, and corners with 6 P. Through its 4 O, each P shares corners with 1 Ni, 3 Fe and 2 Cr.", "The FePO₄ in the mixture lies 17 meV per atom below a measured form, which is in space group P3_121 (COD 1518115).", "No other structure of this formula was found to lie lower.", "The magnetic order is undecided, since the lowest states are too close to rank with confidence.", "Against the structure on which the magnetic orders were first compared, the lowest one's relaxation shifts atoms by up to 0.16 Å.", "Occupations of the d shells' natural orbitals, out of 1 for each spin, with U = 1 eV on Cr and 2.5 eV on Fe and 2.4 eV on Ni: Ni, majority 1.00 × 3, 0.99 × 2 and minority 1.00 × 2, 0.67, 0.20, 0.18; Fe3, majority 1.00, 0.99 × 4 and minority 0.22, 0.21, 0.11 × 2, 0.08; Fe2, majority 1.00, 0.99 × 4 and minority 0.22, 0.21, 0.11 × 2, 0.08; Fe1, majority 1.00, 0.99 × 4 and minority 0.22, 0.21, 0.11 × 2, 0.08. Other sites are left out.", "The electrons with a U may settle in several states, and this is the lowest that a search found in this cell. The orbitals with a U have less symmetry than the starting structure, and the atoms were free to follow."]}, "run_times": {"relaxation_and_ground_state": ["The learned potential PET-OMat, first guess at the structure, which DFT may not use (36 atoms): 15 s on 4 vCPUs (AMD EPYC).", "r²SCAN+U single point, 59 runs (spin-polarised): from 15 s (36 atoms, 50 k-points, light settings) to 4.5 min (72 atoms, 64 k-points) on 16 vCPUs (AMD EPYC), summing to 58 min.", "r²SCAN+U search for the lowest filling of the orbitals, 2 runs (36 atoms, spin-polarised, light settings): 5.0 min (8 k-points) and 16 min (9 k-points) on 4 vCPUs (AMD EPYC).", "r²SCAN+U search for the lowest filling of the orbitals (72 atoms, 4 k-points, spin-polarised, light settings): 71 s on 16 vCPUs (AMD EPYC).", "r²SCAN+U relaxation, 6 runs (spin-polarised): from 88 s (36 atoms, 98 k-points, 8 steps) to 24 min (72 atoms, 60 k-points, 17 steps) on 16 vCPUs (AMD EPYC), summing to 55 min.", "r²SCAN+U single point, 7 runs (36 atoms): from 31 s (50 k-points, spin-polarised, light settings) to 3.0 min (6×6×6 k-mesh, spin-polarised) on 16 vCPUs (AMD EPYC), summing to 13 min.", "r²SCAN+U single point (72 atoms, 32 k-points, spin-polarised, light settings): 11 min on 32 vCPUs (AMD EPYC).", "r²SCAN+U single point, with its SCF unconverged (72 atoms, 32 k-points, spin-polarised, light settings): 11 min on 16 vCPUs (AMD EPYC).", "r²SCAN+U relaxation (36 atoms, 98 k-points, spin-polarised, 9 steps): 9.7 min on 16 vCPUs (AMD EPYC).", "r²SCAN+U single point with band energies, 2 runs (72 atoms, 64 k-points, spin-polarised): 5.5 min (bands at 52 k-points) and 9.5 min (bands at 124 k-points) on 16 vCPUs (AMD EPYC).", "Together these used 50 vCPU-hours."]}}